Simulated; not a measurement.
{"formula": "PdSnAs2", "space_group": "C2/m", "property": "band gap", "method": {"name": "HSE06, without phonons or spin–orbit coupling, but for the values that name the coupling", "program": "dft", "known_error": "In our tests HSE06 closed several narrow gaps, of up to 0.3 eV, and an optical one of 0.75 eV. A zero can also be false where the real crystal has a lower symmetry."}, "values": {"band_gap_eV": 0.0, "band_gap_with_spin_orbit_eV": 0.0}, "structure": {"cell": {"a": 11.522, "b": 3.631, "c": 4.178, "beta": 108.08}, "sites": [["Pd", "2a", 0, 0, 0], ["Sn", "2d", 0, 0.5, 0.5], ["As", "4i", 0.2273, 0, 0.1702]], "relaxed_in": "r²SCAN", "starting_structure": "a calculated one from the Alexandria database"}, "ground_state": {"method": "r²SCAN", "program": "dft", "energy_above_hull_meV_per_atom": 62, "band_gap_eV": 0.0, "band_gap_with_spin_orbit_eV": 0.0, "magnetic_order": "none"}, "notes_on_the_results": {"notes": ["When HSE06 is made self-consistent with spin–orbit coupling, there is still no gap."]}, "run_times": {"this_property": ["HSE06 single point with band energies (4 atoms, 243 k-points, bands at 10 k-points): 16 s on 16 vCPUs (AMD EPYC).", "r²SCAN+SOC single point with band energies (4 atoms, 320 k-points, with a search for the band edges over many further k-points): 20 s on 16 vCPUs (AMD EPYC).", "HSE06+SOC single point with band energies (4 atoms, 243 k-points, bands at 3 k-points): 1.8 min on 16 vCPUs (AMD EPYC).", "Together these used 39 vCPU-minutes."]}}